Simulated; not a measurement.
{"formula": "ZrW2O8", "space_group": "P2_13", "property": "point defect", "of": {"defect": "O vacancy", "site": ["O", "4a", 0.484, 0.484, 0.484]}, "method": {"name": "r²SCAN supercell at one k-point, searched from several starting structures in PBEsol, corrected for its size, and set against HSE06's band edges", "program": "VASP 6.6.1, with our DFT code for the band edges and the permittivity, and pydefect 0.10.1 for the correction", "known_error": "Seven anion vacancies' levels were 0.6 eV from measured ones on average; formation energies were 0.5 eV off for Schottky and Frenkel pairs, nearly all in halides, and a like calculation of neutral oxygen vacancies was 0.8 eV off."}, "notes": ["The remaining notes are on the crystal's structure and ground state.", "In a wide-gap oxide of Ti, V, Nb, Ta, Mo or W, the gap in r²SCAN is typically 0 to 15% below the measured edge of absorption, by our tests."], "caution": "Some of these results are doubtful; see the notes after them.", "values": {"host_band_gap_eV": 5.18, "stable_charges": [2, 1, 0], "further_charges_may_be_stable": true, "transition_levels": [{"charges": "+2/+1", "above_valence_band_eV": 3.32, "below_conduction_band_eV": 1.86, "kind": "electron localised at the defect"}, {"charges": "+1/0", "above_valence_band_eV": null, "below_conduction_band_eV": null}], "formation_energy_with_fermi_level_at_valence_band_top_eV": {"+2": -5.35, "+1": -2.04, "0": 2.57}, "formation_energy_with_fermi_level_in_mid_gap_eV": -0.17, "growth_for_these_energies": {"favours_the_defect": "most", "chemical_potentials_from_elements_at_0_K_eV": {"O": -2.29}, "in_equilibrium_with": ["the phases into which the crystal would decompose, in its place", "solid WO₃ from the Materials Project", "solid W₉O₂₆ (structure by analogy)"]}, "opposite_growth": {"chemical_potentials_from_elements_at_0_K_eV": {"O": -1.1}, "in_equilibrium_with": ["the phases into which the crystal would decompose, in its place", "O₂ gas at 1000 K and 1 bar"], "adds_to_formation_energy_eV": 1.19}, "unpaired_electrons": {"+2": 0, "+1": 1, "0": 2}, "capture_of_a_carrier": {"charge_before": 1, "captures": "hole", "zero_phonon_line_eV": 3.32, "relaxation_energy_eV": 1.18, "mean_phonon_energy_meV": 99, "huang_rhys_factor": 11.9, "classical_barrier_to_nonradiative_capture_eV": 0.97, "emission_peak_if_radiative_eV": 2.14, "emission_width_at_300_K_eV": 0.82}}, "structure": {"cell": {"a": 9.21}, "sites": [["Zr", "4a", 0.2516, 0.2516, 0.2516], ["W", "4a", 0.5914, 0.5914, 0.5914], ["W", "4a", 0.8497, 0.8497, 0.8497], ["O", "4a", 0.484, 0.484, 0.484], ["O", "4a", 0.7409, 0.7409, 0.7409], ["O", "12b", 0.036, 0.8064, 0.8166], ["O", "12b", 0.0442, 0.3036, 0.188]], "relaxed_in": "r²SCAN", "starting_structure": "a measured one from the Crystallography Open Database"}, "ground_state": {"method": "r²SCAN", "program": "our DFT code", "energy_above_hull_meV_per_atom": 47, "magnetic_order": "none"}, "notes_on_the_results": {"notes": ["Charges from +2 to 0 were calculated, in a supercell of 88 atoms whose images lie 13.0 Å apart. There, at one mean-value k-point, away from Γ, VASP relaxed seven defect structures with PBEsol, and then, with r²SCAN, the best at each charge that the defect held. A relaxation stops, often at its first step in the second functional, once it is predicted to gain under 4 meV more in the first or 8 meV in the second, and that gain is counted. One that runs out of steps may have up to 50 meV left. The size correction (after Kumagai and Oba) uses a static permittivity of 11.5. Of three sites it is on the one that is lowest at a charge of +2, by 0.10 and 2.76 eV in PBEsol. Its other charges were started only there, and on another site its levels may differ. Of the four sites that O has, only three were calculated.", "Aligned by the mean electrostatic potential, HSE06's valence-band top lies 0.70 eV below r²SCAN's, and its conduction-band bottom 0.38 eV above r²SCAN's, whose gap is 4.11 eV with the supercell's settings. These values leave out spin–orbit coupling, which narrows the ground state's gap by 0.04 eV. Unless it is said below, a deep level stays put while those edges move, so its depth changes by that edge's shift.", "At the level (+2/+1) the electron is localised on a single W (one with 4 O neighbours). Its energy is taken from the orbital that it fills, in the distorted cell with that orbital empty, since r²SCAN would spread it out, and moves with the conduction-band bottom from r²SCAN to HSE06. The level (+1/0) isn't settled, since if the localised electron comes out too deep, it comes out too near the conduction band. The crossing (+2/0) doesn't depend on that, and lies 3.96 eV above the valence-band top.", "At a charge of +2, its nearest W (at first 1.71 Å away) moves about 0.65 Å outwards. At a charge of 0, with two unpaired electrons and 72% of the atoms' spin on two W, its nearest W (at first 1.71 Å away) moves about 0.7 Å outwards. At a charge of +1 the defect has the localised electron. 59% of its orbital is on one W, with 11% on another W and 9% on one O nearby. The first W's 4 bonds to O, of 1.75 to 1.85 Å, lengthen by between 0.03 and 0.07 Å.", "These energies put the crystal 47 meV per atom above its competing phases of other formulas, so it is taken as level with them, which narrows the chemical potentials' range or fixes them.", "At a charge of +1 the defect can capture a hole from the valence-band top, which frees 3.32 eV. The atoms then move, by 2.4 amu^½ Å in mass-weighted distance, and give 1.18 eV to phonons, so the emission peaks at 2.14 eV. Of that relaxation, 0.53 eV is the correction for the cell's size, mostly for the ions' polarisation beyond it. The motion and its forces are only those within the cell. By the forces that set off that motion, the phonons' mean energy is 99 meV, and so the Huang–Rhys factor is 12. That makes the band 0.81 eV wide at half its height in the cold, and 0.82 eV at 300 K. The two states' parabolas cross 0.97 eV up, which is the classical barrier to capture without light. Any error in HSE06's gap passes into these energies. Stiff modes rule the phonons' mean energy, so the Huang–Rhys factor is a lower bound. The hole is taken from its band's edge, though by this method it first traps itself in this crystal, by 1.04 eV, which would lower the zero-phonon line by as much. In our tests in GaN, this method's emission peaks were 0.15 to 0.9 eV too low.", "No run was made at a negative charge, since the search stops where PBEsol shows no level of the defect's own for more electrons, so such a state isn't ruled out.", "By this method an electron also traps itself in the perfect crystal, by 0.49 eV, so no more than the rest of its depth binds it to the defect.", "These numbers aren't settled, and are only for information. Counted from the valence-band top, the runs put the level (+1/0) at 4.60 eV.", "O₂ is taken as no richer than at 1000 K and 1 bar, and all else is at 0 K. With the Fermi level less than 2.68 eV above the valence-band top its energy is below zero, so it would form until it had pushed the Fermi level back.", "Each charge's spin was chosen at a k-point that splits degenerate levels, and in PBEsol unless another came close there, so a higher one may be the true one. In such a compound of W, HSE06's gap may be too wide as well as too narrow, and the levels' depths err with it. The edges' error also passes into the formation energies of charged states, and of those with a shallow or localised carrier.", "The remaining notes are on the crystal's structure and ground state.", "Another structure of this formula, one built by analogy with a form of ZrMo₂O₈, in space group C2/m, lies 5 meV per atom below the crystal."]}, "run_times": {"this_property": ["Our DFT code, HSE06 single point with band energies (44 atoms, 2×2×2 k-mesh, bands at 1 k-point): 3.4 min on 16 vCPUs (AMD EPYC).", "Our DFT code, r²SCAN single point with band energies (44 atoms, 32 k-points, bands at 4 k-points): 14 s on 16 vCPUs (AMD EPYC).", "Our DFT code, r²SCAN DFPT Γ-point phonons, permittivity and Born charges with their ground state (44 atoms, 3×3×3 k-mesh, further k-points of its own for the field's response): 4.0 min on 16 vCPUs (AMD EPYC).", "pydefect, finite-size charge corrections, 10 runs: 2 to 4 s each on 4 vCPUs, summing to 27 s.", "Its runs, timed or not, include those on the perfect crystal, and any on an element, but not those behind its hull of competing phases."]}}